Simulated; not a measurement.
{"formula": "Nb2AlC", "space_group": "P6_3/mmc", "property": "the optical frequencies, with the atoms that move in each", "method": {"name": "lattice dynamics at Γ, starting from the crystal as relaxed in r²SCAN+D3", "program": "our DFT code", "run_in": "r²SCAN+D3", "as_run": ["Our DFT code calculated the vibrations at Γ by perturbation theory in r²SCAN+D3, for the relaxed crystal."], "in_general": "The harmonic frequencies at the zone centre of the primitive cell are calculated in the ground state's own method and magnetic order, for a metal or an insulator. They leave out the longitudinal shift, anharmonicity and the rest of the zone, so they can't show that a crystal is stable. Against 15 or more crystals' measurements, r²SCAN's and HSE06's highest frequency was typically 2 or 3% off, more if soft. Our DFT code gives the force constants, or VASP the forces on displaced atoms, from which our own scripts take them. The scripts impose the crystal's symmetry and the acoustic sum rule, and find the modes."}, "notes": ["Our DFT code calculated the vibrations at Γ by perturbation theory in r²SCAN+D3, for the relaxed crystal."], "structure": {"cell": {"a": 3.089, "c": 13.893}, "sites": [["Nb", "4f", "1/3", "2/3", 0.5898], ["Al", "2c", "1/3", "2/3", 0.25], ["C", "2a", 0, 0, 0]], "relaxed_in": "r²SCAN+D3", "starting_structure": "a calculated one from the Materials Project"}, "values": {"lowest_optical_vibration_at_Γ_in_cm⁻¹": 87, "highest_vibration_at_Γ_without_the_longitudinal_shift_in_cm⁻¹": 643}, "notes_on_the_results": {"notes": ["Optical vibrations at Γ in cm⁻¹, each with the element that has the largest share of its kinetic energy: 87 (×2, 94% Nb), 128 (94% Nb), 146 (×2, 56% Nb), 179 (×2, 100% Nb), 191 (×2, 88% Al), 201 (×2, 56% Al), 223 (81% Nb), 264 (100% Nb), 347 (81% Al), 362 (88% Al), 621 (94% C), 623 (94% C), 643 (×2, 94% C), 643 (×2, 94% C).", "Each element's frequency in cm⁻¹, if one of its atoms moved in every primitive cell, all in step, with the other atoms held, as a root mean square over sites and directions: Nb 193, Al 242 and C 618. That leaves out the forces between an atom and its own copies, the nearest 3.1 Å away, so an atom that moved alone could be far faster. The root mean square of all the frequencies at Γ, with the three acoustic ones as zero, is 359 cm⁻¹."]}, "run_times": {"this_calculation": ["Our DFT code, r²SCAN+D3 DFPT Γ-point phonons with their ground state (8 atoms, 1,024 k-points): 3.1 min on 16 vCPUs (Intel Xeon)."]}}